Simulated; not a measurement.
{"formula": "LuN", "space_group": "Fm-3m", "property": "spin–orbit splittings at the band edges", "method": {"name": "r²SCAN with spin–orbit coupling", "program": "dft", "known_error": "In our tests on 11 semiconductors with no atom heavier than tellurium, r²SCAN's split-off energies were typically 5% under the measured ones (in Carrier and Wei, arXiv:cond-mat/0403409), while its gaps are usually too narrow, and its spin splittings have had only one test against measurement (Sakano et al., arXiv:1205.3005)."}, "notes": ["The bands, and so the gap, were made self-consistent with spin–orbit coupling, with no atom moved.", "The crystal has an inversion, which with time reversal keeps every level twofold, so no band's spins are split."], "caution": "The crystal's structure or ground state is in some doubt; see the notes after the results.", "structure": {"cell": {"a": 4.737}, "sites": [["Lu", "4a", 0, 0, 0], ["N", "4b", 0.5, 0.5, 0.5]], "relaxed_in": "r²SCAN", "starting_structure": "a measured one from the Crystallography Open Database"}, "values": {"r²SCAN_gap_without_the_coupling_eV": 0.2, "r²SCAN_gap_with_the_coupling_eV": 0.16, "valence_top_at": "Γ", "conduction_bottom_at": "X", "valence_split_off_energy_eV": 0.002, "valence_spin_splitting_meV": 0, "valence_spin_splitting_coefficient_α_eV_Å": 0, "conduction_spin_splitting_meV": 0, "conduction_spin_splitting_coefficient_α_eV_Å": 0}, "measured": ["Measured: band gap 1.55 eV (rock-salt).", "Measured: band gap 1.6 eV (rock-salt)."], "ground_state": {"method": "r²SCAN", "program": "dft", "energy_above_hull_meV_per_atom": 0, "magnetic_order": "none"}, "notes_on_the_results": {"notes": ["Without the coupling, the valence edge at Γ is a threefold level. The coupling splits it by under 3.0 meV.", "Without the coupling, the conduction edge isn't a threefold level that lies clear of the other bands, so it gets no split-off energy.", "The remaining notes are on the crystal's structure and ground state.", "In r²SCAN, a gap as narrow as this crystal's is often half the real one, or less."]}, "run_times": {"this_property": ["r²SCAN+SOC single point with band energies (2 atoms, 8×8×8 k-mesh, with a search for the band edges over many further k-points): 6 s on 4 vCPUs (Intel Xeon)."]}}